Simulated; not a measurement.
{"formula": "HfMoAl", "space_group": "Pnma", "property": "orbital make-up of the electronic states", "method": {"name": "r²SCAN, with Löwdin's projections of the states", "program": "our DFT code", "known_error": "In our tests on 61 crystals, our DFT code and VASP agreed within 0.05 eV on a centre and 1 point on a share nine times in ten, but another choice of orbitals often changes a share by 10 to 60% of itself, and typically moves a centre by 0.1 eV, or by 0.3 for an early metal's d and 0.7 for a metal's p."}, "notes": ["Our DFT code projects the states on free atoms' orbitals, made orthogonal by Löwdin's method, and our own script averages over energy, so counts and shares are approximate.", "A shell's centre is the mean energy of the middle 80% of its filled states, over all its element's atoms, and its marks are the means around their 10% and 90% points. Its count includes its share of the bonds, so a formally empty shell has one too.", "Energies are from the Fermi level, and states are counted down to −17 eV. A shell may have gaps between its marks, so its centre is a mean and needn't be a level. Weight in a distant band can pull a mark far out, and the centre too.", "Densities of states are of both spins, and are converged to about 5%, except beside narrow peaks and in dips. Those at the Fermi level are averaged over about 0.1 eV, so beside a steep edge they take in its tail.", "The rest of the states lies in shells that aren't named, such as most elements' outer s, or in no orbital, as between the atoms. Most metals' empty p shells aren't projected on, so their neighbours' counts and shares take in part of that weight.", "These states are calculated without spin–orbit coupling, which would split Hf 5d."], "caution": "The crystal's structure or ground state is in some doubt; see the notes after the results.", "values": {"filled_shells": {"Hf 5d": {"electrons_per_atom": 3.0, "centre_eV": -1.72, "lower_mark_eV": -4.6, "upper_mark_eV": -0.4}, "Mo 4d": {"electrons_per_atom": 5.3, "centre_eV": -2.02, "lower_mark_eV": -4.1, "upper_mark_eV": -0.7}, "Al 3p": {"electrons_per_atom": 2.3, "centre_eV": -2.36, "lower_mark_eV": -5.0, "upper_mark_eV": -0.6}}, "states_at_the_fermi_level_per_eV_per_atom": 0.5, "mean_states_per_eV_per_atom_in_ranges_from_the_fermi_level": {"−1.5 to 0 eV": 1.01, "−0.3 to 0 eV": 0.61, "0 to 0.3 eV": 0.44, "0 to 1.5 eV": 0.51}, "shares_at_the_fermi_level_percent": {"Hf 5d": 41, "Mo 4d": 38, "Al 3p": 15, "the rest": 6}, "states_at_the_fermi_level_per_eV_per_atom_of_its_element": {"Hf 5d": 0.61, "Mo 4d": 0.57, "Al 3p": 0.22}}, "structure": {"cell": {"a": 7.282, "b": 3.397, "c": 8.563}, "sites": [["Hf", "4c", 0.0575, 0.25, 0.1652], ["Mo", "4c", 0.1169, 0.25, 0.5646], ["Al", "4c", 0.2472, 0.25, 0.8643]], "relaxed_in": "r²SCAN", "starting_structure": "a calculated one from the Open Quantum Materials Database"}, "ground_state": {"method": "r²SCAN", "program": "our DFT code", "energy_above_hull_meV_per_atom": 57, "magnetic_order": "none"}, "notes_on_the_results": {"notes": ["Within 1.5 eV of the Fermi level the density of states, per eV and atom and averaged over about 0.1 eV, is highest (1.61) at −1.15 eV. It stays above half of that from −2.43 to −0.43 eV, which reaches beyond those 1.5 eV. Within 1.5 eV of the Fermi level it is lowest (0.33) at +0.50 eV.", "The remaining notes are on the crystal's structure and ground state.", "Another structure of this formula, one from the Materials Project in space group Amm2, lies 46 meV per atom below the crystal."]}, "run_times": {"this_property": ["Our DFT code, r²SCAN single point with density of states (12 atoms, 220 k-points, 1,368-point k-mesh for the density of states): 43 s on 16 vCPUs (Intel Xeon)."]}}